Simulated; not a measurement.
{"material": "amorphous C₄₉H₄₀Si₁₁ at 1.890 g/cm³", "family": "covalent amorphous films", "design": {"base": "C", "second": "H", "second_percent": 40, "third": "Si", "third_percent": 11, "fourth": null, "fourth_percent": 0, "packing": 80}, "nominal_atomic_percent": {"C": 49.0, "H": 40.0, "Si": 11.0}, "method": "One cell of this glass, which learned potentials quenched from the melt and DFT then relaxed. One cell's values scatter about the glass's. Springs hindered gas molecules from forming while it was hot, and where there is Si they also hinder any O from bonding to C or H. The density is an input. So fast a quench leaves far more dangling bonds than a real film has, and the composition may really crystallise or unmix. VASP then calculated the cells in r²SCAN+rVV10 at one k-point, without spin. A cell counts as relaxed if no force is over 0.15 eV/Å. A learned potential proposes how the ions follow a strain or a field, and directions in which it slides are pinned. That can leave one cell's modulus a fifth too high. The moduli are Voigt's averages, an upper bound. Neighbours are counted within 0.4 Å of the sum of their covalent radii but not across four-membered rings, and their means are over the atoms other than hydrogen. The mean bond length averages each kind of bond's median, and leaves out bonds to hydrogen. The formation energy is from the elements' crystals and molecules, whose runs had their own cutoff and k-meshes, with no correction. The electrons' responses are plain r²SCAN's. The spectrum is of independent electrons on a finer mesh, with the empty bands raised by HSE06's shift. The index is at 633 nm, from ε∞ in a finite field, with that spectrum's dispersion. A defect's absorption can pull a cell's index below √ε∞.", "check_against_measurements": {"summary": "Against measurements on deposited films, at their measured densities, this method's mean error, and its root-mean-square error in a change, were: Young's modulus 15% high and 31% (9 cases, and 4 with no value); index 31% high and 76% (10 cases, and 7 with no value); dielectric constant κ 4% low and 23% (13 cases, and 1 with no value). Over amorphous materials of all sorts, they were 1% high and 2% for 50 bond lengths, and 1% high and 13% for 53 coordination numbers. The index did no better than predicting no change. No formation energy or thermal conductivity was compared.", "properties": {"Young's modulus": {"bar": "missed, with an error in a change of 31%, against a bar of 22% and 143% for predicting no change", "least_change_taken_as_resolved": "37%"}, "dielectric constant κ": {"bar": "missed, with an error in a change of 23%, against a bar of 15% and 40% for predicting no change", "least_change_taken_as_resolved": "27%"}, "mean bond length": {"bar": "missed, with an error in a change of 2.7% among films, against a bar of 2% and 22% for predicting no change", "least_change_taken_as_resolved": "4%"}, "mean coordination number": {"bar": "missed, with an error in a change of 13% (15% among films), against a bar of 10% and 69% for predicting no change", "least_change_taken_as_resolved": "17%"}}, "failed": {"refractive index": "an error in a change of 76%, against a bar of 3.5% and 18% for predicting no change"}}, "atoms_in_the_cell": {"C": 69, "H": 56, "Si": 15}, "density_g_per_cm3": 1.89, "youngs_modulus_gpa": 111.517, "mean_coordination": 3.476, "mean_bond_length_angstrom": 1.64, "formation_energy_ev_per_atom": 0.135, "pressure_gpa": 4.473, "bulk_modulus_gpa": 86.901, "shear_modulus_gpa": 43.354, "hse06_gap_between_levels_at_gamma_ev": 0.657, "failures": ["It gave no response to a field. Its gap in r²SCAN is under 0.25 eV, which is too narrow for a finite field."], "structure_from_the_learned_potential": {"cubic_cell_side_angstrom": 10.47, "positions_angstrom": {"C": [[7.169, 5.894, 0.169], [9.918, 2.698, 2.783], [1.414, 2.431, 8.428], [1.956, 1.013, 8.275], [0.362, 3.305, 3.728], [6.68, 4.376, 3.39], [7.727, 2.016, 9.702], [4.581, 7.091, 7.455], [8.828, 4.516, 4.631], [10.373, 2.429, 8.741], [0.033, 8.736, 1.038], [1.274, 4.726, 9.49], [4.961, 7.88, 3.817], [0.956, 10.465, 7.932], [0.532, 5.003, 5.526], [0.44, 8.051, 7.577], [10.22, 4.283, 4.649], [1.346, 9.076, 7.831], [8.283, 5.256, 5.672], [3.148, 7.451, 7.529], [9.187, 9.937, 6.825], [2.051, 3.394, 9.517], [9.072, 5.771, 6.739], [5.993, 4.113, 2.176], [10.469, 5.851, 6.496], [6.032, 10.087, 4.385], [6.042, 4.617, 4.719], [8.776, 10.291, 1.873], [8.506, 5.955, 8.043], [8.062, 1.285, 8.546], [5.051, 9.506, 8.093], [2.221, 6.544, 7.133], [6.45, 4.787, 7.126], [7.333, 9.755, 3.728], [7.821, 10.013, 6.994], [6.643, 3.32, 1.233], [5.459, 8.063, 8.288], [8.635, 3.146, 2.587], [5.844, 6.451, 0.718], [4.688, 1.3, 8.517], [9.441, 1.559, 7.914], [8.124, 6.999, 10.229], [5.795, 9.444, 0.563], [0.863, 6.808, 7.132], [7.736, 0.14, 2.72], [9.096, 2.361, 6.66], [9.822, 6.978, 3.298], [10.084, 0.282, 7.562], [2.252, 9.325, 3.563], [7.863, 2.72, 1.478], [1.511, 9.007, 4.834], [2.719, 8.755, 7.855], [8.293, 1.804, 0.445], [5.259, 8.909, 4.896], [8.067, 8.597, 3.936], [7.273, 5.298, 8.245], [9.197, 6.4, 9.326], [3.653, 9.759, 8.078], [9.473, 9.101, 2.044], [3.328, 0.644, 8.302], [4.926, 2.553, 9.031], [9.13, 8.268, 3.098], [5.725, 0.254, 8.212], [6.815, 5.396, 5.771], [6.842, 4.974, 9.514], [1.177, 2.228, 4.439], [8.035, 4.048, 3.512], [7.183, 0.402, 7.94], [9.107, 0.593, 0.653]], "H": [[8.544, 1.788, 5.917], [5.434, 0.113, 3.619], [1.182, 9.921, 5.327], [3.756, 1.291, 5.082], [10.185, 0.771, 0.623], [9.858, 8.242, 7.631], [1.156, 1.455, 0.753], [7.629, 7.812, 9.695], [5.868, 8.42, 5.656], [1.583, 9.755, 2.816], [2.162, 8.486, 5.525], [5.159, 1.87, 1.225], [9.783, 6.709, 4.341], [0.234, 5.21, 1.373], [1.575, 2.938, 7.463], [10.016, 2.729, 6.23], [6.568, 6.464, 5.777], [9.549, 9.253, 6.074], [10.131, 8.792, 0.015], [1.895, 5.564, 9.842], [6.546, 3.697, 7.051], [6.162, 3.6, 5.138], [6.262, 10.235, 10.451], [9.999, 3.442, 8.609], [7.665, 5.359, 0.987], [9.228, 3.928, 0.154], [7.804, 7.892, 4.716], [0.395, 7.006, 2.992], [7.214, 9.356, 6.4], [9.326, 6.182, 2.739], [6.087, 6.935, 1.673], [8.52, 3.23, 6.953], [5.715, 2.129, 4.118], [5.823, 7.825, 3.153], [6.513, 7.906, 8.063], [10.276, 1.838, 2.25], [4.869, 7.244, 6.412], [4.936, 6.897, 4.287], [0.888, 9.413, 1.048], [9.976, 7.128, 9.134], [2.977, 10.112, 3.79], [6.164, 0.356, 5.177], [4.362, 9.246, 5.418], [7.121, 1.004, 2.527], [2.539, 5.565, 6.816], [10.275, 2.196, 9.792], [0.642, 8.382, 4.674], [1.098, 4.962, 8.442], [8.543, 7.434, 0.661], [1.871, 2.635, 5.17], [6.433, 9.23, 1.419], [8.937, 10.42, 10.252], [0.488, 1.561, 4.957], [1.727, 1.612, 3.731], [1.603, 4.959, 5.383], [0.422, 7.734, 1.179]], "Si": [[3.351, 8.001, 2.792], [6.386, 3.224, 9.867], [4.248, 2.278, 4.084], [10.106, 5.03, 10.301], [4.03, 9.801, 1.045], [2.916, 7.96, 0.369], [4.632, 5.16, 7.448], [4.15, 4.553, 4.898], [5.171, 7.89, 10.203], [3.077, 5.643, 2.958], [1.364, 4.204, 2.321], [4.637, 5.068, 1.247], [3.835, 3.975, 9.395], [2.083, 2.607, 0.784], [3.861, 1.55, 1.843]]}}, "structure_relaxed_by_dft": {"cubic_cell_side_angstrom": 10.47, "positions_angstrom": {"C": [[7.179, 5.88, 0.157], [10.117, 3.098, 2.529], [1.467, 2.412, 8.463], [2.006, 1.005, 8.263], [0.398, 3.148, 3.827], [6.669, 4.35, 3.376], [7.799, 2.043, 9.693], [4.6, 7.063, 7.437], [8.853, 4.498, 4.619], [10.44, 2.374, 8.828], [0.055, 8.84, 1.099], [1.37, 4.734, 9.483], [4.97, 7.88, 3.773], [1.003, 10.468, 7.877], [0.545, 4.912, 5.584], [0.463, 8.061, 7.505], [10.249, 4.193, 4.693], [1.376, 9.077, 7.772], [8.291, 5.25, 5.632], [3.167, 7.427, 7.515], [9.225, 9.988, 6.749], [2.111, 3.36, 9.552], [9.062, 5.79, 6.707], [5.99, 4.101, 2.163], [0.005, 5.83, 6.498], [6.0, 10.103, 4.403], [6.022, 4.596, 4.691], [8.794, 10.38, 1.94], [8.481, 5.991, 7.992], [8.104, 1.244, 8.58], [5.091, 9.47, 8.069], [2.235, 6.52, 7.134], [6.464, 4.761, 7.08], [7.311, 9.805, 3.748], [7.866, 10.036, 6.952], [6.658, 3.336, 1.215], [5.491, 8.031, 8.26], [8.705, 3.351, 2.481], [5.846, 6.413, 0.711], [4.726, 1.27, 8.493], [9.498, 1.547, 7.968], [8.128, 6.997, 10.219], [5.857, 9.397, 0.571], [0.871, 6.799, 7.093], [7.733, 0.225, 2.769], [9.089, 2.457, 6.801], [9.798, 7.006, 3.322], [10.14, 0.31, 7.512], [2.242, 9.31, 3.536], [7.943, 2.84, 1.434], [1.554, 8.948, 4.824], [2.749, 8.742, 7.822], [8.377, 1.882, 0.434], [5.235, 8.898, 4.878], [8.035, 8.636, 3.943], [7.261, 5.309, 8.205], [9.181, 6.464, 9.24], [3.684, 9.736, 8.039], [9.484, 9.179, 2.101], [3.37, 0.626, 8.272], [4.973, 2.513, 9.012], [9.12, 8.313, 3.128], [5.766, 0.212, 8.196], [6.814, 5.385, 5.727], [6.839, 4.981, 9.48], [0.631, 1.779, 4.438], [8.053, 4.074, 3.481], [7.23, 0.378, 7.954], [9.175, 0.676, 0.725]], "H": [[8.484, 1.948, 6.049], [5.395, 0.158, 3.657], [1.166, 9.842, 5.315], [3.236, 1.392, 5.086], [10.251, 0.875, 0.775], [9.88, 8.264, 7.517], [1.342, 1.357, 0.803], [7.613, 7.841, 9.748], [5.838, 8.419, 5.654], [1.541, 9.702, 2.797], [2.258, 8.469, 5.499], [5.339, 1.719, 1.428], [9.781, 6.74, 4.372], [0.063, 6.022, 1.018], [1.592, 2.943, 7.499], [9.99, 2.844, 6.348], [6.56, 6.455, 5.741], [9.587, 9.315, 5.981], [10.111, 8.704, 0.093], [2.044, 5.555, 9.785], [6.588, 3.67, 6.999], [6.109, 3.577, 5.114], [6.367, 10.17, 10.466], [10.056, 3.389, 8.798], [7.682, 5.329, 0.958], [9.361, 4.128, 0.167], [7.734, 7.913, 4.697], [0.366, 7.009, 2.994], [7.254, 9.375, 6.359], [9.284, 6.214, 2.768], [6.087, 6.893, 1.672], [8.539, 3.297, 7.216], [5.427, 2.03, 4.603], [5.834, 7.875, 3.105], [6.549, 7.862, 8.047], [10.382, 2.225, 1.948], [4.857, 7.23, 6.384], [4.966, 6.876, 4.21], [0.801, 9.63, 0.982], [9.874, 7.275, 9.044], [2.939, 10.13, 3.743], [6.123, 0.335, 5.234], [4.318, 9.224, 5.378], [7.13, 1.105, 2.592], [2.542, 5.519, 6.875], [10.403, 2.068, 9.865], [0.731, 8.255, 4.679], [1.218, 4.896, 8.416], [8.586, 7.399, 0.652], [1.159, 1.815, 5.393], [6.48, 9.137, 1.428], [9.078, 0.007, 10.328], [10.139, 1.276, 4.59], [1.216, 1.163, 3.754], [1.62, 4.802, 5.496], [0.582, 7.927, 1.342]], "Si": [[3.349, 8.012, 2.753], [6.43, 3.215, 9.844], [4.026, 2.297, 4.211], [10.222, 5.246, 10.276], [4.088, 9.792, 1.045], [2.915, 8.033, 0.249], [4.648, 5.136, 7.404], [4.12, 4.596, 4.864], [5.193, 7.86, 10.19], [2.991, 5.665, 2.92], [1.374, 4.001, 2.437], [4.619, 5.044, 1.245], [3.882, 3.938, 9.383], [2.225, 2.561, 0.829], [3.97, 1.502, 1.938]]}}, "run_times": ["melt and quenches on learned NEPs in LAMMPS, and an anneal on PET-MAD-S 1.6, 6 runs (139 to 141 atoms): 4,845 to 12,437 s each on 4 vCPUs (AMD EPYC, Intel Xeon).", "r²SCAN+rVV10 relaxation in VASP, 6 runs (139 to 141 atoms): 434 to 1,498 s each on 16 vCPUs (AMD EPYC, Intel Xeon).", "r²SCAN response to a field in VASP, with no result, 3 runs: 53 to 103 s each on 16 vCPUs (AMD EPYC, Intel Xeon).", "r²SCAN+rVV10 elastic constants in VASP, 6 runs (139 to 141 atoms): 594 to 1,380 s each on 16 vCPUs (AMD EPYC, Intel Xeon).", "HSE06 levels in VASP, 4 runs (139 to 141 atoms): 76 to 690 s each on 16 vCPUs (AMD EPYC, Intel Xeon).", "r²SCAN optical spectrum in VASP, 4 runs (139 to 141 atoms): 520 to 1,083 s each on 16 vCPUs (AMD EPYC).", "r²SCAN response to a field in VASP (139 atoms): 2,112 s on 16 vCPUs (AMD EPYC).", "r²SCAN+rVV10 force constants in VASP (139 atoms): 774 s on 16 vCPUs (AMD EPYC)."]}